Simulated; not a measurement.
{"title": "Diffusion of Sc through AuAl₂, by Al vacancies", "series": ["Guests in AuAl₂, on the Al site", "Sc in intermetallic compounds, on a host atom's site"], "method": "Plane-wave PAW DFT in our DFT code, in a neutral periodic cell of the ideal crystal, of fixed size, at 0 K, with no zero-point energy or spin–orbit coupling. The learned potential PET-MAD-S 1.6 proposed starting structures, and gives none of the values. r²SCAN relaxed them with quicker settings: a 2×2×2 k-mesh, a smearing of 0.2 eV, coarser grids, larger cores for a host's late metals, and plane waves that fade out around 390 eV. r²SCAN's energies are single points at those structures, on a 6×6×6 mesh (interpolated from a coarser one) with that cutoff at 450 eV and a search for lower electronic and magnetic states, and are extrapolated from a smearing of 0.1 eV to none. PBEsol, RPBE and optB86b-vdW gave single points on the coarse mesh, with spin only where r²SCAN has moments and with those structures stretched to each one's own lattice, and take r²SCAN's correction for the mesh.", "search": "The potential found 9 forms and tried 39 paths between them. r²SCAN then made 15 relaxations, screened the saddles that could matter by single points, and made 7 climbing-image elastic bands, from bent starts. No saddle's vibrations were calculated. The search allows one vacancy, within 5.5 Å of the guest, and at most one host atom on a wrong site, so it leaves out clusters of vacancies. This is diffusion through the perfect lattice, while in a real film grain boundaries are often much faster.", "definitions": "The migration barrier is the highest saddle of the lowest path found on which the guest can travel without end, over the defect's lowest form. The pair has to travel as a whole, so the vacancy must also get round the guest, or leave it and come back. A binding energy is positive where the two attract. The activation energies are the highest saddle over the lone guest on its site, with and without the cost of making the vacancy, and hold at low temperature while few guests are paired. But where a vacancy costs less than the binding energy, most guests on these sites are paired in equilibrium, so the one with equilibrium vacancies counts from the pair, and equals the migration barrier. Clusters aren't allowed for. A guest that prefers another sort of site has to pay that difference too. A removed host atom goes to a reservoir at either of two limits. Each is where the host meets that pure element (face-centred cubic Au; face-centred cubic Al) or, if that comes first, where the other element's vacancies cost nothing. Each method has its own limits, which are named as in r²SCAN. These are outer bounds, which ignore antisites, the host's other compounds and any that the guest would form. A relaxation volume is by how much the defect would swell a free crystal, and directions are on the conventional cell's three axes.", "known_errors": "Against measurements, the main method's activation energies with equilibrium vacancies, taken at a pure element's chemical potential or midway between the two and not at these records' narrower limits, were 51% off on average (2.25 eV, and at worst 101% too high, for Mo in MoSi₂) for 10 cases in TiC, ZrC, NbC, NiAl, MoSi₂, TiSi₂, CoSi₂ and TiN, and 9 were too high. That misses our mark for the values. The other functionals erred alike. The cell's size and the search's limits explain a part. The rest, which wasn't tested, is probably that real samples are off stoichiometry, and diffuse by clusters of defects or along boundaries. So diffusion in a real film may be many decades faster. The barrier wasn't checked apart from the other terms. In tests, a final mesh 1.6 times as dense moved 9 barriers by 0.01 eV on average (0.4% of their size, and 0.03 eV at most), and 21 vacancies' formation energies by 0.03 eV on average (1.4% of their size, and 0.13 eV at most). Cells of twice the size moved 14 barriers by 0.09 eV on average (3.0% of their size, and 0.39 eV at most), and 12 vacancies' formation energies by 0.07 eV on average (2.3% of their size, and 0.29 eV at most). VASP in our DFT code's place moved 7 barriers by 0.01 eV on average (0.3% of their size, and 0.02 eV at most), and 4 vacancies' formation energies by 0.01 eV on average (0.3% of their size, and 0.02 eV at most). The search can miss a lower path or form. Of 53 routes that a test searched again, twice as hard and with other potentials, 4 ended with a saddle or a resting form over 0.1 eV lower, and 2 with one that much higher, by up to 23% of the barrier. Binding energies are less sure in proportion. The denser mesh moved 7 of them by 0.03 eV on average (9% of their size, and 0.06 eV at most), and the larger cells moved 10 by 0.04 eV (10%, and 0.14 eV at most).", "host": {"name": "AuAl₂", "structure": "fluorite", "space_group": "Fm-3m (225)", "r²SCAN lattice constants, Å": [6.012, 6.012, 6.012], "r²SCAN bulk modulus, GPa": 118, "supercell": "96 sites, at least 12.02 Å from their images", "formation energy, eV per atom": {"r²SCAN": -0.48, "PBEsol": -0.45, "RPBE": -0.42, "optB86b-vdW": -0.44}, "r²SCAN mean Bader charges, e": {"Au": -3.81, "Al": 1.9}, "r²SCAN chemical potentials, in eV from the pure elements'": {"Au-rich": {"Au": 0.0, "Al": -0.73}, "Al-rich": {"Au": -1.45, "Al": 0.0}}}, "values": {"migration barrier, eV": {"r²SCAN": 1.09, "PBEsol": 0.96, "RPBE": 0.88, "optB86b-vdW": 0.93}, "vacancy's formation energy, eV": {"against pure Al": {"r²SCAN": 1.9, "PBEsol": 1.92, "RPBE": 1.49, "optB86b-vdW": 1.74}, "Au-rich": {"r²SCAN": 1.18, "PBEsol": 1.24, "RPBE": 0.86, "optB86b-vdW": 1.08}, "Al-rich": {"r²SCAN": 1.9, "PBEsol": 1.92, "RPBE": 1.49, "optB86b-vdW": 1.74}}, "activation energy with equilibrium vacancies, eV": {"Au-rich": {"r²SCAN": 2.13, "PBEsol": 2.08, "RPBE": 1.63, "optB86b-vdW": 1.89}, "Al-rich": {"r²SCAN": 2.85, "PBEsol": 2.76, "RPBE": 2.26, "optB86b-vdW": 2.55}}, "binding energy of the lowest pair, eV": {"r²SCAN": 0.14, "PBEsol": 0.13, "RPBE": 0.11, "optB86b-vdW": 0.12}, "activation energy at a fixed concentration of vacancies, eV": {"r²SCAN": 0.95, "PBEsol": 0.84, "RPBE": 0.77, "optB86b-vdW": 0.81}, "r²SCAN binding energy of a pair 5.21 Å apart, eV": 0.14, "the path's highest hop that moves the guest": {"in which": "the guest moves 2.4 Å", "its top over the lowest pair, eV": {"r²SCAN": 0.51, "PBEsol": 0.42, "RPBE": 0.4, "optB86b-vdW": 0.44}}, "directions": "That barrier is for travel in all three dimensions.", "agreement": "r²SCAN, PBEsol, RPBE and optB86b-vdW put the migration barrier from 0.88 to 1.09 eV, a spread of 19% of r²SCAN's value."}, "rates": {"about": "Each is log₁₀ of a rate in s⁻¹, as ν exp(−E/kT) with that functional's energy. ν is 4.7 THz, the frequency in a sine-shaped well of the limiting hop's r²SCAN height, length and mass. That leaves out the entropy and the number of equivalent hops, which can add two or more decades, and an error of 0.1 eV is 0.75 decades at 400 °C.", "one pair's passages over the highest saddle": {"100 °C": {"r²SCAN": -2.1, "PBEsol": -0.3, "RPBE": 0.8, "optB86b-vdW": 0.2}, "400 °C": {"r²SCAN": 4.5, "PBEsol": 5.5, "RPBE": 6.1, "optB86b-vdW": 5.7}, "800 °C": {"r²SCAN": 7.5, "PBEsol": 8.1, "RPBE": 8.6, "optB86b-vdW": 8.3}}}, "the lowest form, in r²SCAN": {"form": "The guest is on a site of Al, 0.13 Å from its centre. Empty site: Al (5.1 Å from the guest).", "guest's nearest atoms' distances, Å": {"Au": [2.65, 2.7, 2.7, 2.7], "Al": [3.02, 3.02, 3.03, 3.09, 3.09, 3.09]}, "guest's Bader charge, e": 1.63, "guest's Bader volume, Å³": 11.2, "guest's moment, μB": 0.0, "relaxation volume, Å³": 4.1, "atoms around the guest (x y z from it, Å)": "Au -1.53 1.53 -1.53; Au -1.47 -1.60 1.59; Au 1.60 1.48 1.59; Au 1.60 -1.60 -1.48; Al 0.07 3.02 0.06; Al -3.02 -0.07 0.06; Al 0.07 -0.07 -3.02; Al 0.08 -0.08 3.09; Al 0.08 -3.09 0.08; Al 3.09 -0.08 0.08"}, "the highest saddle, in r²SCAN": {"on a hop in which": "an atom of Al moves 2.98 Å", "that atom's nearest atoms' distances, Å": {"Au": [2.44, 2.44, 3.17], "Al": [2.96, 2.97, 2.98, 3.06]}, "guest's nearest atoms' distances, Å": {"Au": [2.67, 2.67, 2.75, 2.76], "Al": [3.07, 3.07, 3.07, 3.1, 3.21]}, "guest's Bader charge, e": 1.64, "guest's Bader volume, Å³": 11.9, "guest's moment, μB": 0.0, "relaxation volume, Å³": 8.9, "atoms around the guest (x y z from it, Å)": "Au -1.16 -1.65 1.75; Au -1.27 1.66 -1.66; Au 1.73 -1.51 -1.51; Au 1.74 1.53 1.51; Al 0.26 3.06 -0.02; Al 0.26 0.03 -3.06; Al 0.23 -3.06 0.04; Al 0.31 0.01 3.09; Al 3.21 0.01 0.00"}, "path": {"about": "Energies here are r²SCAN's with the quicker settings, over form A, which is the lowest with the final ones. These hops can be repeated without end, and each round advances the guest by 2.13 Å along [1 -1 0] on average.", "forms": {"A": {"energy, eV": 0.0, "form": "The guest is on a site of Al, 0.13 Å from its centre. Empty site: Al (5.1 Å from the guest)."}, "B": {"energy, eV": 0.05, "form": "The guest is on a site of Al, 0.3 Å from its centre. Empty site: Al (2.7 Å from the guest)."}, "C": {"energy, eV": 0.19, "form": "The guest is on a site of Al, 0.04 Å from its centre. Empty site: Al (4.2 Å from the guest)."}}, "hops": [{"from": "B", "to": "C", "in which": "an atom of Al moves 2.98 Å", "top, eV": 1.16}, {"from": "C", "to": "B", "in which": "an atom of Al moves 2.98 Å", "top, eV": 1.16}, {"from": "B", "to": "B", "in which": "the guest moves 2.4 Å", "top, eV": 0.58}]}, "run_times": ["r²SCAN relaxation of the perfect supercell, in our DFT code (96 atoms): 43 s on 16 vCPUs (AMD EPYC).", "r²SCAN single points at the full cutoff, on the fine mesh with a search for lower electronic states, and on the coarse mesh, in our DFT code, 7 runs (95 to 96 atoms): 25 to 35 s each on one H100.", "single points in PBEsol, RPBE, optB86b-vdW, in our DFT code, 4 runs (95 to 96 atoms): 11 to 20 s each on one H100.", "relaxations of a reference crystal or molecule in each functional, in our DFT code, 8 runs (1 to 3 atoms): 5 to 20 s each on 8 vCPUs (AMD EPYC, Intel Xeon).", "a search for forms and paths with the learned potential PET-MAD-S 1.6, which only proposes structures (95 atoms): 352 s on 8 vCPUs (Intel Xeon).", "a stretch of the search for the lowest path, which is many r²SCAN relaxations and elastic bands, in our DFT code (95 atoms): 123 s on one H100.", "a search for single sites' forms with the learned potential PET-MAD-S 1.6, which only proposes structures, 2 runs (95 to 96 atoms): 43 to 202 s each on 4 vCPUs (Intel Xeon).", "r²SCAN relaxations of one site, in our DFT code, 2 runs (95 to 96 atoms): 55 to 123 s each on 8 vCPUs (AMD EPYC, AMD EPYC 9755)."]}